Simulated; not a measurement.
{"formula": "Zn2VN3", "space_group": "Cmc2_1", "property": "Seebeck coefficient against doping and temperature", "of": {"carriers": "holes"}, "method": {"name": "Boltzmann equation at a constant relaxation time, on r²SCAN's bands with spin–orbit coupling", "program": "The DFT code and BoltzTraP2 26.3.1", "known_error": "In our only tests with gaps over 1 eV in r²SCAN, on three oxides and TiCoSb, whose gaps reach 2.2 eV, it fell short of all 14 measured coefficients, typically by a third."}, "notes": ["BoltzTraP2 interpolated the bands from 176 k-points that symmetry leaves distinct, and misses further points near the edges by about 1 meV.", "Each mass is that of one parabolic band with as many holes and the same conductivity or Seebeck coefficient.", "The values without an axis are for grains of all orientations side by side.", "While one sign of carrier conducts, the coefficient depends on how the relaxation time changes with energy, and not on its length. The second set of values has scattering in proportion to the density of states, which in doped crystals missed measurements by more, nearly always falling short, and sometimes had the wrong sign.", "The highest power factor is sought among the dopings of 10¹⁷ to 10²¹ per cm³ that give the coefficient the carriers' own sign, and leave the Fermi level within 0.5 eV of the gap.", "Doping only moves the Fermi level in the static crystal's bands, which is crude at 10²¹ per cm³. Phonon drag and polarons are left out, and whether the crystal can be so doped or so heated isn't calculated.", "The remaining notes are on the crystal's structure and ground state.", "The gap in r²SCAN is typically 20 to 30% too narrow, by our tests."], "structure": {"cell": {"a": 9.475, "b": 5.555, "c": 5.225}, "sites": [["Zn", "8b", 0.1665, 0.1642, 0], ["V", "4a", 0, 0.337, 0.4885], ["N", "4a", 0, 0.3548, 0.8453], ["N", "8b", 0.1524, 0.1803, 0.3869]], "relaxed_in": "r²SCAN", "starting_structure": "a calculated one from the Materials Project"}, "values": {"net_doping_per_cm3": [1e+18, 1e+19, 1e+20, 1e+21], "seebeck_coefficient_microvolt_per_K": {"300 K": [586, 389, 202, 66], "600 K": [684, 486, 291, 122], "900 K": [740, 543, 347, 164]}, "seebeck_coefficient_with_scattering_by_density_of_states_microvolt_per_K": {"300 K": [515, 320, 144, 26], "600 K": [615, 417, 225, 61], "900 K": [666, 473, 277, 96]}, "seebeck_coefficient_by_axis_microvolt_per_K": {"a": {"300 K": [587, 390, 203, 68], "600 K": [683, 485, 290, 116], "900 K": [732, 534, 337, 149]}, "b": {"300 K": [583, 386, 199, 61], "600 K": [680, 482, 288, 123], "900 K": [742, 546, 350, 171]}, "c": {"300 K": [587, 390, 203, 68], "600 K": [692, 494, 300, 139], "900 K": [765, 570, 374, 200]}}, "conductivity_over_relaxation_time_1e18_per_ohm_m_s": {"300 K": [0.023, 0.23, 2.3, 19], "600 K": [0.02, 0.2, 2.0, 17], "900 K": [0.016, 0.16, 1.6, 14]}, "conductivity_over_relaxation_time_by_axis_1e18_per_ohm_m_s": {"a": {"300 K": [0.041, 0.41, 4.0, 34], "600 K": [0.036, 0.36, 3.5, 30], "900 K": [0.029, 0.29, 2.8, 24]}, "b": {"300 K": [0.017, 0.17, 1.6, 12], "600 K": [0.014, 0.14, 1.4, 11], "900 K": [0.011, 0.11, 1.1, 9.7]}, "c": {"300 K": [0.012, 0.12, 1.2, 9.7], "600 K": [0.01, 0.1, 1.0, 9.1], "900 K": [0.0093, 0.092, 0.91, 8.5]}}, "undoped_seebeck_coefficient_microvolt_per_K": {"900 K": -150}, "undoped_seebeck_coefficient_with_scattering_by_density_of_states_microvolt_per_K": {"900 K": -630}, "undoped_seebeck_coefficient_by_axis_microvolt_per_K": {"a": {"900 K": 194}, "b": {"900 K": -215}, "c": {"900 K": -516}}, "undoped_conductivity_over_relaxation_time_1e18_per_ohm_m_s": {"900 K": 0.00084}, "undoped_conductivity_over_relaxation_time_by_axis_1e18_per_ohm_m_s": {"a": {"900 K": 0.001}, "b": {"900 K": 0.00064}, "c": {"900 K": 0.00086}}, "undoped_carriers_of_each_sign_per_cm3": {"900 K": 2e+16}, "fermi_level_below_the_valence_band_top_eV": {"300 K": [-0.11, -0.05, 0.02, 0.16], "600 K": [-0.28, -0.16, -0.03, 0.13], "900 K": [-0.48, -0.3, -0.12, 0.09]}, "conductivity_mass_in_electron_masses": {"300 K": [1.2, 1.2, 1.2, 1.5], "600 K": [1.4, 1.4, 1.4, 1.7], "900 K": [1.7, 1.7, 1.7, 2.0]}, "seebeck_mass_in_electron_masses": {"300 K": [2.1, 2.1, 2.1, 2.3], "600 K": [2.2, 2.2, 2.2, 2.3], "900 K": [2.3, 2.3, 2.3, 2.3]}, "highest_power_factor_over_relaxation_time_1e10_W_per_m_K2_s": {"300 K": 10, "600 K": 26, "900 K": 38}, "doping_at_that_power_factor_per_cm3": {"300 K": 3e+20, "600 K": 6e+20, "900 K": 1e+21}, "seebeck_coefficient_at_that_power_factor_microvolt_per_K": {"300 K": 135, "600 K": 151, "900 K": 167}, "gap_of_these_bands_eV": 1.46}, "ground_state": {"method": "r²SCAN", "program": "dft", "energy_above_hull_meV_per_atom": 0, "magnetic_order": "none"}, "notes_on_the_results": {"notes": ["The bands have a gap of 1.46 eV, against a gap of 1.47 eV without spin–orbit coupling.", "Within 0.3 eV of their top, the valence bands have maxima at a point near k = (0, 0.62, 0) (2 valleys). Here k is in the reciprocal axes of the conventional cell. Valleys with a barrier of under 15 meV between them count as one.", "The undoped values hang on the gap, and the coefficient above all on the assumption that electrons and holes have the same relaxation time. At 900 K they hold only for a perfect crystal, since a real one's defects can outnumber so few carriers. At 300 and 600 K the gap is too wide for the sums to give them."]}, "run_times": {"this_property": ["r²SCAN+SOC single point with band energies, 3 runs (12 atoms, 72 k-points): from 10 s (bands at 58 k-points) to 22 s (bands at 114 k-points) on 16 vCPUs (AMD EPYC), summing to 45 s.", "BoltzTraP2, band interpolation and Boltzmann transport (12 atoms, 20 bands, 176 irreducible k-points): 9 s on 4 vCPUs (AMD EPYC).", "BoltzTraP2, band interpolation and search for valleys (12 atoms, 20 bands, 176 irreducible k-points): 3 s on 4 vCPUs (AMD EPYC).", "Together these used 13 vCPU-minutes."]}}